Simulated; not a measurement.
{"reaction": "LaCl2(OiPr) → LaCl2 + OiPr", "what": "Loss of OiPr from dichloro(isopropoxo)lanthanum as a radical, in the gas", "ligands": {"OiPr": "isopropoxo"}, "about": "Each species is calculated as one uncharged molecule in vacuum, in its lowest form found, whatever its form in a real solid, liquid or vapour. Molecules are chosen to fill series, and some have never been made.", "series": ["Loss of OiPr from MCl2(OiPr) as a radical, in the gas", "Loss of X from LaCl2X as a radical, in the gas", "Loss of OiPr from La(OiPr)Z2 as a radical, in the gas"], "method": {"program": "The DFT code, in Gaussian basis sets, with all electrons and scalar relativity (X2C).", "structures": "Shapes, conformers and spins were searched with the learned potential OrbMol-v2. The lowest few of each spin were then relaxed in PBE0-D3(BJ), which also gave the harmonic vibrations. That used x2c-TZVPPall on C and H, and the energies' basis on other atoms.", "energies": "Single points on those structures, each with a search for lower electronic states, in x2c-TZVPPall (quadruple zeta from K on) with added diffuse functions, and with no counterpoise correction. Open shells are unrestricted, and so is a singlet where that lowers it. Each species has the spin that is lowest in ωB97M-V, which is the main method. ωB97M(2) is a double hybrid. Its second-order term can fail badly for a partly filled d shell, above all in the first row.", "CCSD(T)": "On restricted Hartree–Fock orbitals, in x2c-TZVPPall, plus MP2's change on going to x2c-QZVPPall with added diffuse functions. Hf to Hg instead have cc-pwCVTZ-PP and cc-pwCVQZ-PP, with core potentials. The valence is correlated, with any shells just under it, and the rest is frozen. It isn't extrapolated to a complete basis.", "thermal_terms": "An ideal gas at 1 bar, of rigid rotors with PBE0-D3(BJ)'s unscaled harmonic vibrations. The entropy of modes under about 100 cm⁻¹ is damped by Grimme's formula. Only one conformer counts, so entropies and free energies of floppy molecules are rough. All the methods share these terms, and the spin–orbit shift.", "charges_and_bond_orders": "Intrinsic charges and spin populations come from the DFT code's own form of intrinsic atomic orbitals, and bond orders are Wiberg–Mayer indices in similar orbitals.", "spin_orbit_coupling": "Its shift is that of self-consistent two-component PBE0, in a triple-zeta basis with spin–orbit core potentials on heavy atoms. A light degenerate radical has its first-order lowering instead, and a free F, Cl or Br atom has its hydride's shift plus that lowering (an atom's from the DFT code's built-in PBE atom)."}, "check_against_measurements": "This reaction counts as unchecked, as the check had too few cases like it. On 30 measured transition metals' bond enthalpies (nearly all to F, Cl or methyl, and none of them to Zr or Hf), ωB97M-V is off by a mean of 18 kJ/mol (4.8%), and passes the marks that were set beforehand.", "check_of_the_search": "Of 139 random reactions that were searched again, with 2.5 times the effort and other random starts, 0 of 263 species and 2 of 32 saddles came out over 4 kJ/mol lower. The largest fall in a barrier was 41 kJ/mol (13%). The reaction enthalpies moved by a mean of 0.1 kJ/mol (0.04%). That leaves out 1 whose repeat hadn't ended.", "products_less_reactants": {"enthalpy_at_298_K_kJ_per_mol": {"ωB97M-V": 501.8, "PBE0-D3(BJ)": 478.5, "r²SCAN-D4": 475.5, "ωB97M(2)": 497.6, "CCSD(T)": 498.1}, "agreement": "The 5 values agree on its sign. They span 26 kJ/mol, or 5% of ωB97M-V's.", "its_parts_kJ_per_mol": {"ωB97M-V electronic energy": 511.0, "spin–orbit shift": 0.0, "PBE0-D3(BJ) zero-point energy": -7.9, "heating to 298 K": -1.3}, "PBE0-D3(BJ)_entropy_at_298_K_J_per_mol_K": 159, "ωB97M-V_Gibbs_energy_at_1_bar_kJ_per_mol": {"298 K": 455, "500 K": 419, "700 K": 383}, "D3(BJ)_dispersion's_part_of_PBE0's_value_kJ_per_mol": 7.4}, "the_broken_bond_in_PBE0-D3(BJ)": {"ligand": "OiPr", "distances_Å": {"La–O": 2.072}, "bond_order": 1.18, "relaxed_force_constant_N_per_m": 281, "ligand's_intrinsic_charge_e": -0.29, "ligand's_Bader_charge_e": -0.64, "electronic_energy_to_part_the_unrelaxed_fragments_kJ_per_mol": 497, "their_relaxation_afterwards_kJ_per_mol": {"the rest": -5, "the ligand": -6}}, "ceilings_on_the_rate": {"method": "A rough ceiling, as no path was searched: the equilibrium constant, times the rate at which the two products would rejoin if every collision of hard spheres 5 Å across did so, and at most kT/h. A barrier to rejoining, a change of spin or the need to line up makes the real rate lower, perhaps by powers of ten. It's the forward rate alone, in the high-pressure limit, so a small molecule at a reactor's pressure can be far slower, and a surface far faster. The rates aren't checked against measurements, and an error of 10 kJ/mol changes one 8-fold at 300 °C. The methods share their entropies, whose error can be tenfold too, and isn't in the spread.", "200 °C": {"log10_of_the_rate_per_s": {"ωB97M-V": -37.0, "PBE0-D3(BJ)": -34.5, "r²SCAN-D4": -34.1, "ωB97M(2)": -36.6, "CCSD(T)": -36.6}, "spread_across_methods_in_powers_of_ten": 2.9, "in_ωB97M-V": {"set_by": "the products' parting", "ΔH_kJ_per_mol": 500, "log10_of_the_prefactor_of_exp(−ΔH/RT)_per_s": 18.1}}, "300 °C": {"log10_of_the_rate_per_s": {"ωB97M-V": -27.3, "PBE0-D3(BJ)": -25.2, "r²SCAN-D4": -24.9, "ωB97M(2)": -26.9, "CCSD(T)": -27.0}, "spread_across_methods_in_powers_of_ten": 2.4, "in_ωB97M-V": {"set_by": "the products' parting", "ΔH_kJ_per_mol": 499, "log10_of_the_prefactor_of_exp(−ΔH/RT)_per_s": 18.1}}, "400 °C": {"log10_of_the_rate_per_s": {"ωB97M-V": -20.5, "PBE0-D3(BJ)": -18.6, "r²SCAN-D4": -18.4, "ωB97M(2)": -20.1, "CCSD(T)": -20.2}, "spread_across_methods_in_powers_of_ten": 2.0, "in_ωB97M-V": {"set_by": "the products' parting", "ΔH_kJ_per_mol": 497, "log10_of_the_prefactor_of_exp(−ΔH/RT)_per_s": 18.1}}}, "species": [{"species": "LaCl2(OiPr)", "name": "dichloro(isopropoxo)lanthanum", "formula": "C3H7Cl2LaO", "spin": "singlet", "starts_relaxed": {"by the learned potential": 32, "by DFT, until clearly higher": 3}, "in_PBE0-D3(BJ)": {"bonds_to_the_centre": [{"ligand": "Cl", "count": 2, "distances_Å": {"La–Cl": 2.614}, "bond_order": 0.92, "relaxed_force_constant_N_per_m": 142, "ligand's_intrinsic_charge_e": -0.46}, {"ligand": "OiPr", "count": 1, "distances_Å": {"La–O": 2.072}, "bond_order": 1.18, "relaxed_force_constant_N_per_m": 281, "ligand's_intrinsic_charge_e": -0.29}], "angles_degrees": {"Cl–La–Cl": [121], "Cl–La–O": [113, 114]}, "centre's_charge_e": {"intrinsic": 1.21, "Bader": 2.12}, "dipole_moment_D": 4.81, "highest_filled_level_eV": -8.08, "orbital_gap_eV": 6.11, "zero_point_energy_kJ_per_mol": 260.1, "entropy_at_298_K_J_per_mol_K": 459, "strongest_harmonic_infrared_bands_[cm⁻¹,km/mol]": [[299, 81], [310, 144], [1024, 217], [1167, 270], [1192, 88]], "atoms_Å": "La 0.000 0.000 0.000; Cl 1.576 -1.700 1.207; Cl 0.909 2.312 -0.815; C -1.206 -1.810 -3.532; C -2.063 -1.585 -2.301; C -2.588 -2.884 -1.724; O -1.318 -0.895 -1.324; H -0.352 -2.447 -3.285; H -0.832 -0.862 -3.920; H -1.780 -2.301 -4.320; H -2.914 -0.950 -2.579; H -1.756 -3.532 -1.437; H -3.201 -3.415 -2.455; H -3.198 -2.695 -0.840"}}, {"species": "LaCl2", "name": "lanthanum dichloride", "formula": "Cl2La", "spin": "doublet", "⟨S²⟩_in_ωB97M-V": 0.751, "starts_relaxed": {"by the learned potential": 8, "by DFT, until clearly higher": 3}, "in_PBE0-D3(BJ)": {"bonds_to_the_centre": [{"ligand": "Cl", "count": 2, "distances_Å": {"La–Cl": 2.543}, "bond_order": 1.11, "relaxed_force_constant_N_per_m": 169, "ligand's_intrinsic_charge_e": -0.36}], "angles_degrees": {"Cl–La–Cl": [116]}, "centre's_charge_e": {"intrinsic": 0.72, "Bader": 1.41}, "centre's_intrinsic_spin_population": 1.02, "dipole_moment_D": 4.86, "highest_filled_level_eV": -4.35, "orbital_gap_eV": 2.19, "zero_point_energy_kJ_per_mol": 4.2, "entropy_at_298_K_J_per_mol_K": 317, "strongest_harmonic_infrared_bands_[cm⁻¹,km/mol]": [[323, 160]], "atoms_Å": "La 0.000 0.000 0.000; Cl -2.368 -0.686 0.623; Cl 1.252 -1.591 -1.539"}}, {"species": "OiPr", "name": "isopropoxyl radical", "formula": "C3H7O", "smiles": "CC(C)[O]", "spin": "doublet", "⟨S²⟩_in_ωB97M-V": 0.754}], "run_times": ["search over shapes, conformers and spins, with the learned potential OrbMol-v2, 3 runs (3 to 14 atoms): 11 to 68 s each on 4 vCPUs (AMD EPYC).", "PBE0-D3(BJ) relaxations and vibrations, in the DFT code (14 atoms): 344 s on 8 vCPUs (AMD EPYC).", "single points in four functionals, with PBE0's charges and bond orders, in the DFT code (14 atoms): 162 s on 8 vCPUs (AMD EPYC).", "PBE0-D3(BJ) relaxations and vibrations, in the DFT code, 2 runs (3 to 11 atoms): 35 to 355 s each on 4 vCPUs (AMD EPYC).", "single points in four functionals, with PBE0's charges and bond orders, in the DFT code, 2 runs (3 to 11 atoms): 49 to 116 s each on 4 vCPUs (AMD EPYC).", "PBE0 single points without and with spin–orbit coupling, in the DFT code (14 atoms): 12 s on 8 vCPUs (AMD EPYC).", "CCSD(T) in a triple-zeta basis, and MP2 in a quadruple-zeta one, in the DFT code (14 atoms): 314 s on 16 vCPUs (AMD EPYC).", "PBE0 single points without and with spin–orbit coupling, in the DFT code, 2 runs (3 to 11 atoms): 23 to 33 s each on 4 vCPUs (AMD EPYC).", "CCSD(T) in a triple-zeta basis, and MP2 in a quadruple-zeta one, in the DFT code, 2 runs (3 to 11 atoms): 95 to 99 s each on 8 vCPUs (AMD EPYC).", "PBE0-D3(BJ) single points of the two unrelaxed fragments, in the DFT code (3 atoms): 23 s on 4 vCPUs (AMD EPYC)."]}